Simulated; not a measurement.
{"material": "amorphous SiO₂/largely crystalline HfO₂ with an oxide layer of 75% Tm and 25% C", "family": "dipole layers between amorphous silica and largely crystalline hafnia", "design": {"dopant": "Tm", "codopant": "C", "share": 25}, "added_cations_1e14_per_cm2": {"C": 1.81, "Tm": 5.44}, "method": "Learned potentials made this structure. NEP89 quenched the two films, and PET-MAD relaxed them, and then, with every mass set to 25 u, melted the middle of the stack at 5000 K, held it at 3200 K for 4.5 ps, cooled it to 1400 K in 9 ps and then to 100 K, and relaxed it. r²SCAN in our DFT code at 500 eV (PAW, Γ point, dipole correction) then relaxed it for up to 12 steps, towards 0.12 eV/Å. Atoms tagged 0 stayed where the potentials put them, and those tagged 2 moved as one body. The undoped stacks' and crystalline oxides' values were calculated beforehand in our DFT code, with the same PAW files. A threshold shift is the vacuum step of a blank, which is the same stack with a layer of HfO₂, less this stack's. The learned potential is poor for open 4f shells, so it melted Lu in place of Tm, and only the DFT relaxation tells the two apart. There Tm is trivalent, with its 4f electrons held in the core, so their levels are left out of the gap. In trials with C alone, no chain of bonds joined the silica to the hafnia in 12 of 16 cells. The shift of such a cell is that of two separate faces with the oxide between them, and not of a bonded gate stack. About half of the carbon was free CO₂.", "check_against_measurements": "This method missed its check: for six elements, differences between mean shifts were 0.32 V off, where 0.25 was allowed and predicting no change gives 0.44. That supports a large change's direction, and not its size. The other quantities are unchecked. No measured shift was compared for C. No measured shift was compared for Tm.", "limits": "There is no silicon channel, gate metal or fixed charge, and the layer was put at the interface by hand. The potentials have no explicit long-range electrostatics. PET-MAD's energies favour large dipoles more than r²SCAN's do, so it probably exaggerates differences between layers. The slab's free faces can set its gap. The melt's height is fixed by an assumed volume for each oxide, which the added thickness mostly repeats.", "note": "This is one small glass. Its step scatters from glass to glass by 0.6 to 1.2 V, depending on the layer, so only the mean of many is a prediction. A state's shares are as our DFT code divides it among the atoms, and another division would give other shares.", "caution": "Some of these results are doubtful; see the notes after them.", "zero_of_the_shifts": "The blank only adds HfO₂ to HfO₂, which should shift nothing, yet its vacuum step lies 0.26 ± 0.05 V from that of the stack with no layer, for an unknown cause. So the zero of these shifts is unsure by about that much, and those from the blank were mostly more negative than the measured ones.", "threshold_shift_of_all_cells_V": {"mean": -0.318, "standard_error": 0.092, "cells": 124, "mean_from_the_stack_with_no_layer": -0.047}, "r2SCAN": {"vacuum_step_hafnia_less_silica_eV": -1.317, "slab_gap_eV": 4.346, "highest_filled_state_shares": {"O": 0.95, "Si": 0.04, "Hf": 0.0, "Tm": 0.01, "C": 0.0}, "lowest_empty_state_shares": {"O": 0.4, "Si": 0.0, "Hf": 0.59, "Tm": 0.01, "C": 0.0}, "threshold_shift_V": 0.77, "largest_force_left_eV_per_angstrom": 0.805, "dopants": {"C": {"effective_coordination_number": 2.44, "oxygen_bond_angstrom": 1.217, "share_of_its_oxygens_on_Si": 0.0, "share_of_its_oxygens_on_Hf": 0.6}, "Tm": {"effective_coordination_number": 5.47, "oxygen_bond_angstrom": 2.19, "share_of_its_oxygens_on_Si": 0.26, "share_of_its_oxygens_on_Hf": 0.76}}, "Si_O_Si_bridges": 43, "oxygens_on_one_Si": 10, "O_O_bonds": 0}, "structure_from_the_learned_potentials": {"cell_angstrom": [10.5, 10.5, 29.0], "elements": "O O Si Si O O O O O Si O O O Si Si Si O O Si O Si O O Si O Si O Si O O O O O O O Si Si O Si O Si Si Si O O O Si Si O Si O O O O Si O O Si O O O O O O Si O O O O O Si O Hf O O O O Hf Hf Hf O O O O O Hf O Hf O Hf O O O O Hf Hf O O Hf O O O Hf Hf Hf O O O O Hf O O Hf O O Hf Hf O O O O O O O O Hf O Hf O O O O Hf O O O Hf Hf O Hf O O Hf O O O O Tm O Tm O O O C Tm O O O C O O Tm Tm Tm O", "tags": "010111000101001111101011001110110110000000100001010000011011101101010011221212221111212121112222121211121222112221121122122111121112122122211212111111111111111111111", "positions_angstrom": [[4.548, 9.423, 6.09], [9.835, 3.476, 9.154], [1.286, 8.733, 8.7], [0.347, 2.269, 9.621], [2.669, 0.298, 12.756], [3.853, 1.393, 10.706], [8.358, 1.677, 8.261], [8.595, 7.397, 7.554], [8.01, 4.345, 7.366], [3.968, 5.553, 9.91], [7.079, 8.586, 5.601], [10.076, 1.041, 10.329], [4.397, 6.359, 8.478], [4.321, 5.8, 6.981], [4.726, 7.805, 12.16], [4.09, 0.349, 11.933], [9.194, 8.945, 9.889], [7.861, 5.336, 12.385], [9.2, 5.927, 11.55], [0.946, 1.65, 8.243], [9.361, 7.495, 9.032], [2.76, 8.645, 8.012], [6.001, 1.594, 9.498], [2.298, 0.664, 14.296], [8.089, 6.135, 5.375], [7.242, 4.876, 6.021], [9.193, 10.358, 19.76], [4.52, 2.331, 9.547], [2.255, 9.858, 15.219], [6.336, 0.711, 5.119], [4.568, 9.319, 11.509], [4.468, 6.6, 11.077], [6.229, 2.314, 7.158], [6.226, 2.092, 15.265], [2.205, 4.316, 12.758], [0.662, 1.818, 6.632], [0.393, 9.435, 6.025], [3.767, 2.085, 8.093], [6.037, 2.273, 5.56], [2.039, 2.406, 6.056], [8.977, 3.139, 7.83], [6.831, 1.205, 8.159], [10.301, 9.971, 10.683], [0.237, 0.528, 5.726], [6.647, 10.227, 7.538], [4.456, 2.57, 5.42], [3.451, 2.866, 6.675], [6.965, 6.186, 13.461], [1.895, 8.942, 5.583], [1.51, 4.432, 11.318], [9.952, 2.892, 6.547], [6.951, 3.549, 5.049], [3.434, 4.455, 6.957], [9.718, 8.455, 5.432], [8.378, 7.651, 5.967], [2.391, 5.349, 10.256], [1.421, 2.953, 10.597], [3.227, 8.516, 6.438], [10.066, 9.864, 12.241], [10.47, 4.94, 11.47], [8.691, 9.777, 16.841], [3.613, 6.975, 6.111], [5.222, 0.948, 12.952], [4.57, 3.97, 9.863], [6.135, 9.835, 6.04], [8.755, 6.339, 10.003], [0.512, 7.299, 8.876], [9.585, 7.248, 12.333], [0.296, 9.447, 7.638], [5.799, 5.492, 6.415], [5.196, 1.089, 14.594], [1.274, 9.532, 10.096], [1.519, 0.08, 22.421], [5.354, 8.835, 21.942], [8.299, 6.669, 17.26], [0.151, 0.084, 23.894], [1.384, 7.17, 20.304], [9.356, 1.83, 23.522], [1.518, 7.08, 22.42], [9.356, 8.829, 23.524], [3.947, 7.819, 13.573], [7.847, 7.097, 14.479], [4.187, 7.037, 19.405], [8.866, 1.807, 17.861], [5.399, 7.083, 23.9], [4.938, 5.606, 16.131], [8.211, 0.08, 23.95], [7.936, 5.892, 18.994], [2.631, 1.83, 22.138], [0.368, 5.348, 19.852], [6.516, 3.822, 20.275], [3.597, 9.084, 17.557], [0.152, 7.083, 23.895], [8.211, 3.581, 23.948], [4.103, 8.829, 23.525], [6.768, 7.081, 22.426], [6.091, 5.09, 17.851], [0.104, 5.336, 21.937], [2.459, 0.024, 18.489], [7.879, 1.831, 22.138], [3.938, 10.269, 19.868], [6.517, 0.004, 20.291], [7.443, 8.048, 16.254], [1.519, 3.581, 22.421], [10.472, 8.799, 19.871], [8.21, 7.08, 23.951], [5.399, 0.082, 23.899], [7.88, 5.332, 22.137], [1.266, 0.087, 20.238], [7.626, 0.214, 18.559], [7.882, 8.83, 22.138], [5.4, 3.582, 23.9], [4.103, 5.33, 23.526], [9.53, 0.657, 15.263], [1.171, 3.505, 20.242], [4.104, 1.829, 23.527], [5.279, 8.779, 19.695], [6.605, 6.914, 20.23], [0.104, 8.835, 21.938], [5.353, 5.335, 21.943], [3.828, 3.806, 19.504], [0.151, 3.582, 23.893], [2.958, 3.581, 23.948], [3.778, 4.007, 16.426], [6.626, 8.961, 18.156], [10.271, 2.338, 16.285], [1.212, 3.73, 16.312], [6.768, 0.08, 22.427], [8.87, 3.528, 15.85], [9.417, 7.03, 19.714], [8.117, 9.549, 14.778], [2.959, 0.08, 23.949], [3.856, 8.622, 15.467], [0.104, 1.835, 21.936], [2.632, 8.831, 22.134], [1.027, 1.734, 17.993], [9.355, 5.33, 23.523], [6.767, 3.581, 22.426], [5.352, 1.836, 21.942], [5.1, 5.209, 19.88], [1.034, 8.925, 18.206], [2.958, 7.08, 23.948], [2.441, 3.408, 17.963], [2.631, 5.331, 22.136], [3.244, 6.709, 16.198], [5.222, 10.084, 15.203], [5.867, 5.358, 14.349], [2.467, 3.554, 14.646], [1.159, 1.782, 14.579], [10.268, 1.839, 19.737], [7.812, 0.786, 12.437], [6.338, 7.502, 12.548], [6.305, 1.632, 18.2], [8.55, 1.672, 12.614], [8.38, 8.799, 12.723], [9.24, 2.571, 12.797], [3.516, 1.674, 18.112], [5.588, 7.539, 16.114], [8.816, 10.226, 15.616], [3.609, 1.644, 14.782], [9.224, 4.395, 19.186], [2.462, 7.279, 18.166], [7.15, 3.057, 16.87], [4.951, 1.816, 19.763], [1.671, 5.318, 18.364]]}, "structure_after_r2SCAN": {"cell_angstrom": [10.5, 10.5, 29.0], "elements": "O O Si Si O O O O O Si O O O Si Si Si O O Si O Si O O Si O Si O Si O O O O O O O Si Si O Si O Si Si Si O O O Si Si O Si O O O O Si O O Si O O O O O O Si O O O O O Si O Hf O O O O Hf Hf Hf O O O O O Hf O Hf O Hf O O O O Hf Hf O O Hf O O O Hf Hf Hf O O O O Hf O O Hf O O Hf Hf O O O O O O O O Hf O Hf O O O O Hf O O O Hf Hf O Hf O O Hf O O O O Tm O Tm O O O C Tm O O O C O O Tm Tm Tm O", "tags": "010111000101001111101011001110110110000000100001010000011011101101010011221212221111212121112222121211121222112221121122122111121112122122211212111111111111111111111", "positions_angstrom": [[4.548, 9.423, 6.09], [9.842, 3.456, 9.153], [1.286, 8.733, 8.7], [0.333, 2.234, 9.611], [2.804, 0.116, 12.735], [3.847, 1.391, 10.689], [8.358, 1.677, 8.261], [8.595, 7.397, 7.554], [8.01, 4.345, 7.366], [3.883, 5.504, 9.825], [7.079, 8.586, 5.601], [10.048, 1.0, 10.278], [4.397, 6.359, 8.478], [4.321, 5.8, 6.981], [4.708, 7.796, 11.925], [4.159, 0.275, 11.822], [9.212, 8.879, 9.931], [7.911, 5.27, 12.198], [9.292, 5.796, 11.432], [0.946, 1.65, 8.243], [9.377, 7.457, 9.011], [2.76, 8.645, 8.012], [5.998, 1.612, 9.49], [2.436, 0.661, 14.217], [8.089, 6.135, 5.375], [7.242, 4.876, 6.021], [9.252, 10.308, 19.27], [4.511, 2.334, 9.536], [2.433, 9.995, 15.328], [6.336, 0.711, 5.119], [4.582, 9.292, 11.248], [4.206, 6.556, 11.02], [6.229, 2.314, 7.158], [6.368, 2.162, 15.01], [2.38, 4.379, 12.522], [0.662, 1.818, 6.632], [0.393, 9.435, 6.025], [3.767, 2.085, 8.093], [6.037, 2.273, 5.56], [2.039, 2.406, 6.056], [8.977, 3.139, 7.83], [6.831, 1.205, 8.159], [10.344, 9.967, 10.68], [0.237, 0.528, 5.726], [6.647, 10.227, 7.538], [4.456, 2.57, 5.42], [3.451, 2.866, 6.675], [6.929, 6.167, 13.12], [1.895, 8.942, 5.583], [1.544, 4.357, 11.167], [9.952, 2.892, 6.547], [6.951, 3.549, 5.049], [3.434, 4.455, 6.957], [9.718, 8.455, 5.432], [8.378, 7.651, 5.967], [2.288, 5.233, 9.984], [1.463, 2.832, 10.572], [3.227, 8.516, 6.438], [10.082, 9.848, 12.224], [10.484, 4.729, 11.411], [8.52, 10.165, 16.177], [3.613, 6.975, 6.111], [5.341, 0.846, 12.806], [4.559, 3.962, 9.853], [6.135, 9.835, 6.04], [8.801, 6.238, 9.905], [0.512, 7.299, 8.876], [9.784, 7.113, 12.149], [0.296, 9.447, 7.638], [5.799, 5.492, 6.415], [5.346, 1.1, 14.444], [1.304, 9.532, 10.092], [1.562, 0.05, 21.986], [5.397, 8.804, 21.506], [8.559, 7.199, 16.63], [0.194, 0.054, 23.458], [1.397, 7.123, 19.879], [9.399, 1.8, 23.086], [1.561, 7.05, 21.984], [9.399, 8.798, 23.088], [4.069, 7.924, 13.398], [7.757, 7.221, 14.039], [4.233, 6.999, 19.13], [8.931, 1.909, 17.572], [5.442, 7.053, 23.464], [4.976, 5.619, 15.789], [8.254, 0.05, 23.514], [7.985, 6.363, 18.275], [2.674, 1.8, 21.702], [0.236, 5.381, 19.391], [6.475, 3.63, 19.88], [3.875, 9.006, 17.42], [0.195, 7.053, 23.459], [8.254, 3.551, 23.513], [4.146, 8.799, 23.09], [6.811, 7.05, 21.991], [6.233, 5.204, 17.426], [0.147, 5.306, 21.501], [2.571, 0.03, 18.06], [7.922, 1.8, 21.702], [3.97, 10.35, 19.52], [6.56, -0.007, 19.842], [7.389, 8.382, 15.68], [1.562, 3.55, 21.985], [10.59, 8.829, 19.447], [8.253, 7.049, 23.515], [5.442, 0.052, 23.463], [7.923, 5.301, 21.701], [1.333, 0.087, 19.808], [7.653, 0.231, 18.131], [7.925, 8.8, 21.702], [5.443, 3.552, 23.465], [4.146, 5.3, 23.091], [9.278, 1.041, 14.572], [1.115, 3.517, 19.718], [4.147, 1.799, 23.091], [5.248, 8.814, 19.202], [6.68, 6.932, 19.77], [0.147, 8.804, 21.502], [5.396, 5.305, 21.507], [3.87, 3.924, 19.081], [0.194, 3.552, 23.457], [3.001, 3.551, 23.513], [3.797, 4.077, 16.162], [6.744, 8.939, 17.736], [10.288, 2.346, 15.928], [1.23, 3.718, 15.991], [6.811, 0.049, 21.991], [8.971, 3.62, 15.521], [9.452, 7.174, 19.31], [8.003, 9.794, 14.11], [3.002, 0.05, 23.513], [3.977, 8.624, 15.283], [0.147, 1.805, 21.5], [2.675, 8.8, 21.698], [1.074, 1.669, 17.575], [9.398, 5.3, 23.087], [6.81, 3.551, 21.991], [5.395, 1.806, 21.507], [5.275, 5.208, 19.454], [1.188, 8.914, 17.796], [3.001, 7.05, 23.512], [2.391, 3.429, 17.69], [2.674, 5.3, 21.7], [3.294, 6.753, 15.89], [5.425, 10.097, 15.111], [5.836, 5.348, 13.995], [2.563, 3.566, 14.401], [1.261, 1.743, 14.332], [10.341, 1.733, 19.324], [7.427, 0.122, 11.27], [6.31, 7.377, 12.092], [6.328, 1.605, 17.742], [7.741, 1.22, 11.578], [8.422, 8.615, 12.276], [8.041, 2.292, 11.875], [3.544, 1.732, 17.75], [5.651, 7.515, 15.819], [8.632, 10.566, 14.922], [3.753, 1.652, 14.598], [9.037, 4.721, 18.532], [2.519, 7.214, 17.894], [7.308, 3.184, 16.672], [5.024, 1.882, 19.352], [1.55, 5.348, 17.935]]}, "notes_on_the_results": {"known_limit": "Where our DFT code holds a lanthanide's 4f shell in the core, it uses pslibrary's PAW files with an added f projector. That projector was set by agreement with VASP, so a repeat in VASP isn't wholly independent. "}, "run_times": ["melt and quench of 2 cells with the learned potential PET-MAD, 64 runs (165 atoms): 2,733 to 6,020 s each on 4 vCPUs (AMD EPYC).", "r²SCAN relaxation in our DFT code, 126 runs (165 atoms): 150 to 1,183 s each on 16 vCPUs (AMD EPYC, Intel Xeon).", "HSE06 single point in our DFT code, 4 runs (165 atoms): 540 to 1,807 s each on 16 vCPUs (AMD EPYC, Intel Xeon)."]}